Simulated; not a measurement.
{"material": "La₀.₅Bi₀.₅InO₃/Ba₀.₅Sr₀.₅HfO₃ on Ba₀.₅Sr₀.₅HfO₃(001)", "family": "junctions of perovskite oxides", "design": {"substrate": "Ba0.5Sr0.5HfO3", "face": "001", "first": "La0.5Bi0.5InO3", "second": "Ba0.5Sr0.5HfO3"}, "junction": "La₀.₅Bi₀.₅InO₃/Ba₀.₅Sr₀.₅HfO₃ on Ba₀.₅Sr₀.₅HfO₃(001)", "structure": "perovskite", "substrate": "Ba₀.₅Sr₀.₅HfO₃", "face": "(001)", "method": {"program": "dft", "version": "0.2.0 for most permittivities and relaxations of superlattices", "settings": "PAW at 520 eV. Each layer is relaxed in r²SCAN as a strained bulk crystal. Its band edges are those of a dielectric-dependent hybrid, which is PBE0 with its share of exact exchange set once to the inverse of the layer's electronic permittivity in r²SCAN. r²SCAN adds the shifts from a finer k-mesh and from spin–orbit coupling. The potentials at the atoms of an r²SCAN superlattice line up the two layers, whose middles are held while the interfaces relax, and the barriers are the mean of its two interfaces'."}, "check_against_measurements": {"summary": "The barrier for holes was compared with five measured junctions (Schafranek et al., 2011; Treske et al., 2015; Baniecki et al., 2017; Kim et al., 2019; Hoffmann et al., 2026), which are too few for a verdict. Two of the five are photoemission values that their authors think 0.3 and 0.4 eV too small, and two more junctions were left out since laboratories disagree. Its mean error was 0.58 eV in a value, more than the measured values' mean size of 0.34 eV, and 0.43 eV in a change between two junctions, which beats predicting no change (0.73 eV) only through one of the five. Two barriers calculated as 1.1 eV were measured as 0.16 and 0.30 eV, and one calculated as −0.54 eV as 0.15 eV. HSE06, which hadn't been chosen beforehand, did better on the same five, with 0.37 eV in a value and 0.16 eV in a change. The barrier for electrons did worse than predicting no change, with a mean error of 1.2 eV on six junctions, whose values were derived from valence offsets and gaps, or from tunnelling fits that their authors call underestimates (Kim et al., 2017 and 2019; Cho et al., 2021). Alloys and the gaps are unchecked.", "properties": {"barrier for holes": {"bar": "missed, with too few cases, an error in a change of 0.43 eV, against a bar of 0.35 and 0.73 for predicting no change, and an error in a value of 0.58 eV, against a bar of 0.17", "least_change_taken_as_resolved": "0.75 eV"}}, "failed": {"barrier for electrons": "an error in a change of 0.83 eV, against a bar of 0.13 and 0.27 for predicting no change"}}, "warnings": "An alloy is one small ordered cell, the interfaces are undoped, and the atoms don't vibrate. Whether a layer could be grown, or would relax its strain, separate or take another structure, is untested. Each bulk layer keeps a centre of inversion, so a ferroelectric is calculated unpolarised. The superlattice's free planes can polarise. In five junctions with a titanate, barring their moves in the plane changed the r²SCAN line-up by up to 0.05 eV. Relaxed in the DFT code's r²SCAN, eleven alloys' lattice constants lay from 0.1% below to 0.8% above the interpolated ones, so an alloy's strains can be out by that much. Two B cations in equal amounts are in rock-salt order, whose gap may be far from a random alloy's. The layers share an AO plane at one interface and a BO₂ plane at the other, and the barriers are the mean of the two. Those planes leave no charge even where the cations' valences differ, so any electron gas is left out.", "definitions": "The barrier for electrons is the second layer's conduction edge less the first's, and that for holes is the first's valence edge less the second's. Of the four methods, the last is the result, and the only one that the check against measurements speaks of. The substrate only sets the lattice in the plane. Strain is positive under tension, against a lattice that in an alloy is interpolated linearly between calculated ones.", "barriers_from_the_first_layer_into_the_second_eV": {"r²SCAN": {"electrons": 0.177, "holes": 0.7}, "HSE06": {"electrons": 0.278, "holes": 0.883}, "dielectric-dependent hybrid": {"electrons": 0.428, "holes": 1.099}, "that hybrid with spin–orbit coupling": {"electrons": 0.929, "holes": 1.097}}, "calculated_alignment": "straddling (type I)", "layers": [{"material": "La₀.₅Bi₀.₅InO₃", "is_an_ordered_model_of_an_alloy": true, "strains_along_the_cell_vectors_in_the_plane_percent": [0.5, 0.5], "principal_strains_in_the_plane_percent": [0.5, 0.5], "strain_along_the_growth_percent": -0.34, "mean_bonds_A": {"In–O": 2.181}, "mean_B_O_B_angles_degrees": {"in the plane": 142.5, "across the plane": 140.3}, "electronic_permittivity_r2scan": 5.14, "share_of_exact_exchange": 0.194, "orbitals_of_the_edges_r2scan": {"valence": {"O 2p": 0.833, "La 5d": 0.011, "Bi 6s": 0.129, "Bi 6p": 0.005}, "conduction": {"O 2s": 0.149, "O 2p": 0.159, "In 5s": 0.347, "In 5p": 0.016, "La 6s": 0.065, "La 5d": 0.04, "La 4f": 0.01, "Bi 6s": 0.037, "Bi 6p": 0.173}}, "gap_eV": {"r²SCAN": 3.54, "HSE06": 4.262, "dielectric-dependent hybrid": 4.531, "that hybrid with spin–orbit coupling": 3.975}, "structure_before_relaxing_A": {"symbols": ["O", "O", "O", "O", "O", "O", "O", "O", "O", "O", "O", "O", "In", "In", "In", "In", "La", "Bi", "La", "Bi"], "cell": [[5.844, 0.0, 0.0], [0.0, 5.844, 0.0], [0.0, 0.0, 8.199489]], "positions": [[1.3149, 1.6071, -0.204979], [4.2369, 1.3149, 0.204979], [1.6071, 4.5291, -0.204979], [4.5291, 4.2369, 0.204979], [0.292212, 0.0, 2.049872], [2.629788, 2.922, 2.049872], [1.3149, 1.6071, 4.304723], [4.2369, 1.3149, 3.894766], [1.6071, 4.5291, 4.304723], [4.5291, 4.2369, 3.894766], [-0.292212, 0.0, 6.149617], [3.214212, 2.922, 6.149617], [0.0, 0.0, 0.0], [2.922, 2.922, 0.0], [0.0, 0.0, 4.099745], [2.922, 2.922, 4.099745], [2.922, 0.0, 2.049872], [0.0, 2.922, 2.049872], [2.922, 0.0, 6.149617], [0.0, 2.922, 6.149617]]}, "structure_after_relaxing_A": {"symbols": ["O", "O", "O", "O", "O", "O", "O", "O", "O", "O", "O", "O", "In", "In", "In", "In", "La", "Bi", "La", "Bi"], "cell": [[5.844, 0.0, 0.0], [0.0, 5.844, 0.0], [0.0, 0.0, 8.195987]], "positions": [[1.114859, 1.799882, 7.644503], [3.987933, 1.1006, 0.400759], [1.856067, 4.7434, 7.795229], [4.729141, 4.044118, 0.551485], [0.637781, 0.252674, 2.048997], [2.162494, 3.160059, 2.048997], [1.114859, 1.799882, 4.649478], [3.987933, 1.1006, 3.697235], [1.856067, 4.7434, 4.498752], [4.729141, 4.044118, 3.546509], [5.206219, -0.252674, 6.14699], [3.681506, 2.683941, 6.14699], [0.0, -0.0, -0.0], [2.922, 2.922, -0.0], [0.0, -0.0, 4.097994], [2.922, 2.922, 4.097994], [2.954702, -0.264143, 2.048997], [-0.071105, 2.717629, 2.048997], [2.889298, 0.264143, 6.14699], [0.071105, 3.126371, 6.14699]]}}, {"material": "Ba₀.₅Sr₀.₅HfO₃", "is_an_ordered_model_of_an_alloy": true, "strains_along_the_cell_vectors_in_the_plane_percent": [0.0, 0.0], "principal_strains_in_the_plane_percent": [0.0, 0.0], "strain_along_the_growth_percent": 0.06, "mean_bonds_A": {"Hf–O": 2.083}, "mean_B_O_B_angles_degrees": {"in the plane": 167.6, "across the plane": 164.3}, "electronic_permittivity_r2scan": 4.21, "share_of_exact_exchange": 0.237, "orbitals_of_the_edges_r2scan": {"valence": {"O 2p": 0.997}, "conduction": {"O 2p": 0.016, "Hf 5d": 0.984}}, "gap_eV": {"r²SCAN": 4.418, "HSE06": 5.423, "dielectric-dependent hybrid": 6.058, "that hybrid with spin–orbit coupling": 6.0}, "structure_before_relaxing_A": {"symbols": ["O", "O", "O", "O", "O", "O", "O", "O", "O", "O", "O", "O", "Hf", "Hf", "Hf", "Hf", "Ba", "Sr", "Ba", "Sr"], "cell": [[5.844, 0.0, 0.0], [0.0, 5.844, 0.0], [0.0, 0.0, 8.264]], "positions": [[1.3149, 1.6071, -0.206617], [4.2369, 1.3149, 0.206617], [1.6071, 4.5291, -0.206617], [4.5291, 4.2369, 0.206617], [0.292177, 0.0, 2.066], [2.629823, 2.922, 2.066], [1.3149, 1.6071, 4.338617], [4.2369, 1.3149, 3.925383], [1.6071, 4.5291, 4.338617], [4.5291, 4.2369, 3.925383], [-0.292177, 0.0, 6.198], [3.214177, 2.922, 6.198], [0.0, 0.0, 0.0], [2.922, 2.922, 0.0], [0.0, 0.0, 4.132], [2.922, 2.922, 4.132], [2.922, 0.0, 2.066], [0.0, 2.922, 2.066], [2.922, 0.0, 6.198], [0.0, 2.922, 6.198]]}, "structure_after_relaxing_A": {"symbols": ["O", "O", "O", "O", "O", "O", "O", "O", "O", "O", "O", "O", "Hf", "Hf", "Hf", "Hf", "Ba", "Sr", "Ba", "Sr"], "cell": [[5.844, 0.0, 0.0], [0.0, 5.844, 0.0], [0.0, 0.0, 8.269036]], "positions": [[1.339058, 1.582951, 7.994732], [4.294497, 1.372496, 0.001668], [1.549503, 4.471504, 8.267368], [4.504942, 4.261049, 0.274304], [0.161336, 0.234651, 2.067259], [2.685296, 2.762743, 2.067259], [1.339058, 1.582951, 4.408822], [4.294497, 1.372496, 4.13285], [1.549503, 4.471504, 4.136186], [4.504942, 4.261049, 3.860214], [5.682664, -0.234651, 6.201777], [3.158704, 3.081257, 6.201777], [-0.0, -0.0, 0.0], [2.922, 2.922, 0.0], [-0.0, -0.0, 4.134518], [2.922, 2.922, 4.134518], [2.949366, -0.027577, 2.067259], [0.038569, 2.882416, 2.067259], [2.894634, 0.027577, 6.201777], [-0.038569, 2.961584, 6.201777]]}}], "superlattice": {"thicknesses_A": {"Ba₀.₅Sr₀.₅HfO₃": 22.7, "La₀.₅Bi₀.₅InO₃": 26.6}, "atoms_held": [1, 3, 6, 8, 11, 14, 17, 20, 23, 26, 29, 31, 34, 36, 39, 42, 45, 48, 51, 53, 56, 59, 63, 66, 70, 73, 76, 79, 82, 85, 89, 92, 95, 98, 102, 105, 108, 111, 115, 118], "structure_before_relaxing_A": {"symbols": ["O", "O", "O", "O", "O", "O", "O", "O", "O", "O", "O", "O", "O", "O", "O", "O", "O", "O", "O", "O", "O", "O", "O", "O", "O", "O", "O", "O", "O", "O", "O", "O", "O", "Hf", "Hf", "Hf", "Hf", "Hf", "Hf", "Hf", "Hf", "Hf", "Hf", "Hf", "Ba", "Ba", "Ba", "Sr", "Sr", "Sr", "Ba", "Ba", "Sr", "Sr", "Sr", "O", "O", "O", "O", "O", "O", "O", "O", "O", "O", "O", "O", "O", "O", "O", "O", "O", "O", "O", "O", "O", "O", "O", "O", "O", "O", "O", "O", "O", "O", "O", "O", "O", "O", "O", "O", "O", "O", "O", "In", "In", "In", "In", "In", "In", "In", "In", "In", "In", "In", "In", "In", "La", "La", "La", "Bi", "Bi", "Bi", "La", "La", "La", "La", "Bi", "Bi", "Bi"], "cell": [[5.844, 0.0, 0.0], [0.0, 5.844, 0.0], [0.0, 0.0, 49.376807]], "positions": [[1.339058, 1.582951, 49.102503], [1.339058, 1.582951, 7.994732], [1.339058, 1.582951, 16.263768], [4.294497, 1.372496, 8.270704], [4.294497, 1.372496, 16.53974], [1.549503, 4.471504, 49.375139], [1.549503, 4.471504, 8.267368], [1.549503, 4.471504, 16.536404], [4.504942, 4.261049, 8.54334], [4.504942, 4.261049, 16.812376], [0.161336, 0.234651, 2.067259], [0.161336, 0.234651, 10.336295], [0.161336, 0.234651, 18.605331], [2.685296, 2.762743, 2.067259], [2.685296, 2.762743, 10.336295], [2.685296, 2.762743, 18.605331], [1.339058, 1.582951, 4.408822], [1.339058, 1.582951, 12.677858], [1.339058, 1.582951, 20.946894], [4.294497, 1.372496, 4.13285], [4.294497, 1.372496, 12.401886], [4.294497, 1.372496, 20.670922], [1.549503, 4.471504, 4.136186], [1.549503, 4.471504, 12.405222], [1.549503, 4.471504, 20.674258], [4.504942, 4.261049, 3.860214], [4.504942, 4.261049, 12.12925], [4.504942, 4.261049, 20.398286], [5.682664, 5.609349, 6.201777], [5.682664, 5.609349, 14.470813], [3.158704, 3.081257, 6.201777], [3.158704, 3.081257, 14.470813], [3.158704, 3.081257, 22.739849], [0.0, 0.0, -0.0], [0.0, 0.0, 8.269036], [0.0, 0.0, 16.538072], [2.922, 2.922, 8.269036], [2.922, 2.922, 16.538072], [0.0, 0.0, 4.134518], [0.0, 0.0, 12.403554], [0.0, 0.0, 20.67259], [2.922, 2.922, 4.134518], [2.922, 2.922, 12.403554], [2.922, 2.922, 20.67259], [2.949366, 5.816423, 2.067259], [2.949366, 5.816423, 10.336295], [2.949366, 5.816423, 18.605331], [0.038569, 2.882416, 2.067259], [0.038569, 2.882416, 10.336295], [0.038569, 2.882416, 18.605331], [2.894634, 0.027577, 6.201777], [2.894634, 0.027577, 14.470813], [5.805431, 2.961584, 6.201777], [5.805431, 2.961584, 14.470813], [5.805431, 2.961584, 22.739849], [1.114859, 1.799882, 24.237362], [1.114859, 1.799882, 32.433349], [1.114859, 1.799882, 40.629336], [3.987933, 1.1006, 25.189605], [3.987933, 1.1006, 33.385592], [3.987933, 1.1006, 41.581579], [3.987933, 1.1006, 0.400759], [1.856067, 4.7434, 24.388088], [1.856067, 4.7434, 32.584075], [1.856067, 4.7434, 40.780062], [4.729141, 4.044118, 25.340331], [4.729141, 4.044118, 33.536318], [4.729141, 4.044118, 41.732305], [4.729141, 4.044118, 0.551485], [0.637781, 0.252674, 26.837843], [0.637781, 0.252674, 35.03383], [0.637781, 0.252674, 43.229817], [2.162494, 3.160059, 26.837843], [2.162494, 3.160059, 35.03383], [2.162494, 3.160059, 43.229817], [1.114859, 1.799882, 29.438324], [1.114859, 1.799882, 37.634311], [1.114859, 1.799882, 45.830298], [3.987933, 1.1006, 28.486081], [3.987933, 1.1006, 36.682068], [3.987933, 1.1006, 44.878055], [1.856067, 4.7434, 29.287598], [1.856067, 4.7434, 37.483585], [1.856067, 4.7434, 45.679572], [4.729141, 4.044118, 28.335355], [4.729141, 4.044118, 36.531342], [4.729141, 4.044118, 44.727329], [5.206219, 5.591326, 22.739849], [5.206219, 5.591326, 30.935836], [5.206219, 5.591326, 39.131823], [5.206219, 5.591326, 47.32781], [3.681506, 2.683941, 30.935836], [3.681506, 2.683941, 39.131823], [3.681506, 2.683941, 47.32781], [0.0, 0.0, 24.788846], [0.0, 0.0, 32.984833], [0.0, 0.0, 41.18082], [2.922, 2.922, 24.788846], [2.922, 2.922, 32.984833], [2.922, 2.922, 41.18082], [2.922, 2.922, -0.0], [0.0, 0.0, 28.88684], [0.0, 0.0, 37.082827], [0.0, 0.0, 45.278814], [2.922, 2.922, 28.88684], [2.922, 2.922, 37.082827], [2.922, 2.922, 45.278814], [2.954702, 5.579857, 26.837843], [2.954702, 5.579857, 35.03383], [2.954702, 5.579857, 43.229817], [5.772895, 2.717629, 26.837843], [5.772895, 2.717629, 35.03383], [5.772895, 2.717629, 43.229817], [2.889298, 0.264143, 22.739849], [2.889298, 0.264143, 30.935836], [2.889298, 0.264143, 39.131823], [2.889298, 0.264143, 47.32781], [0.071105, 3.126371, 30.935836], [0.071105, 3.126371, 39.131823], [0.071105, 3.126371, 47.32781]]}, "structure_after_relaxing_A": {"symbols": ["O", "O", "O", "O", "O", "O", "O", "O", "O", "O", "O", "O", "O", "O", "O", "O", "O", "O", "O", "O", "O", "O", "O", "O", "O", "O", "O", "O", "O", "O", "O", "O", "O", "Hf", "Hf", "Hf", "Hf", "Hf", "Hf", "Hf", "Hf", "Hf", "Hf", "Hf", "Ba", "Ba", "Ba", "Sr", "Sr", "Sr", "Ba", "Ba", "Sr", "Sr", "Sr", "O", "O", "O", "O", "O", "O", "O", "O", "O", "O", "O", "O", "O", "O", "O", "O", "O", "O", "O", "O", "O", "O", "O", "O", "O", "O", "O", "O", "O", "O", "O", "O", "O", "O", "O", "O", "O", "O", "O", "In", "In", "In", "In", "In", "In", "In", "In", "In", "In", "In", "In", "In", "La", "La", "La", "Bi", "Bi", "Bi", "La", "La", "La", "La", "Bi", "Bi", "Bi"], "cell": [[5.844, 0.0, 0.0], [0.0, 5.844, 0.0], [0.0, 0.0, 49.376807]], "positions": [[1.171235, 1.692188, 48.912285], [1.339058, 1.582951, 7.994732], [1.348825, 1.562784, 16.268353], [4.294497, 1.372496, 8.270704], [4.315218, 1.397793, 16.614276], [1.754868, 4.719488, 49.015695], [1.549503, 4.471504, 8.267368], [1.524557, 4.449609, 16.46143], [4.504942, 4.261049, 8.54334], [4.478504, 4.27497, 16.803516], [0.243581, 0.171107, 2.048992], [0.161336, 0.234651, 10.336295], [0.248985, 0.152161, 18.609529], [2.570779, 2.850478, 2.094221], [2.685296, 2.762743, 10.336295], [2.585206, 2.865384, 18.616277], [1.362202, 1.529584, 4.414286], [1.339058, 1.582951, 12.677858], [1.374388, 1.581371, 21.000746], [4.327238, 1.394603, 4.057198], [4.294497, 1.372496, 12.401886], [4.270728, 1.330006, 20.465827], [1.491402, 4.412964, 4.239625], [1.549503, 4.471504, 12.405222], [1.673884, 4.581977, 20.987867], [4.463398, 4.281285, 3.874661], [4.504942, 4.261049, 12.12925], [4.599559, 4.204142, 20.320429], [5.651281, 5.634749, 6.204565], [5.682664, 5.609349, 14.470813], [3.17633, 3.051045, 6.203375], [3.158704, 3.081257, 14.470813], [3.416937, 2.78824, 22.669296], [-0.034144, -0.007382, -0.011198], [0.0, 0.0, 8.269036], [0.001525, -0.018227, 16.542293], [2.922, 2.922, 8.269036], [2.90264, 2.926214, 16.542369], [-0.001882, -0.026458, 4.141198], [0.0, 0.0, 12.403554], [-0.007213, 0.023438, 20.69151], [2.905802, 2.907195, 4.128945], [2.922, 2.922, 12.403554], [2.979363, 2.964079, 20.683375], [2.935282, 5.769269, 2.078166], [2.949366, 5.816423, 10.336295], [2.942576, 5.812566, 18.603107], [0.019743, 2.811407, 2.172095], [0.038569, 2.882416, 10.336295], [-0.003348, 2.830464, 18.544003], [2.898567, 0.018951, 6.204569], [2.894634, 0.027577, 14.470813], [5.811702, 2.95594, 6.206608], [5.805431, 2.961584, 14.470813], [5.906528, 3.122182, 22.735613], [1.261787, 1.658815, 24.250799], [1.114859, 1.799882, 32.433349], [1.120099, 1.801944, 40.62243], [4.019943, 1.067562, 25.09956], [3.987933, 1.1006, 33.385592], [3.996667, 1.114002, 41.595671], [4.128331, 1.111453, 0.116306], [1.843294, 4.709802, 24.364028], [1.856067, 4.7434, 32.584075], [1.860041, 4.74855, 40.780846], [4.759913, 4.011443, 25.264753], [4.729141, 4.044118, 33.536318], [4.732166, 4.050851, 41.733068], [4.812084, 4.057427, 0.298246], [0.642989, 0.236095, 26.852864], [0.637781, 0.252674, 35.03383], [0.646255, 0.261149, 43.222847], [2.170975, 3.173216, 26.832239], [2.162494, 3.160059, 35.03383], [2.15698, 3.166488, 43.226701], [1.118195, 1.800118, 29.43972], [1.114859, 1.799882, 37.634311], [1.133522, 1.786467, 45.875809], [3.982948, 1.100495, 28.457624], [3.987933, 1.1006, 36.682068], [3.986163, 1.094017, 44.919995], [1.852903, 4.736164, 29.296128], [1.856067, 4.7434, 37.483585], [1.868968, 4.764856, 45.66875], [4.726964, 4.048242, 28.295421], [4.729141, 4.044118, 36.531342], [4.724291, 4.058305, 44.721846], [5.303691, 5.671975, 22.675632], [5.202918, 5.595059, 30.930245], [5.206219, 5.591326, 39.131823], [5.28973, 5.583212, 47.335713], [3.685809, 2.683002, 30.929652], [3.681506, 2.683941, 39.131823], [3.644147, 2.745291, 47.301245], [0.037844, -0.001108, 24.785596], [0.0, 0.0, 32.984833], [0.00458, 0.00762, 41.179745], [2.909904, 2.905545, 24.772809], [2.922, 2.922, 32.984833], [2.920995, 2.926574, 41.180055], [2.97407, 2.95408, 0.006491], [-0.002079, -0.000394, 28.883455], [0.0, 0.0, 37.082827], [0.021065, 0.007898, 45.266865], [2.927983, 2.925809, 28.879265], [2.922, 2.922, 37.082827], [2.898425, 2.929588, 45.273057], [2.955669, 5.591491, 26.800312], [2.954702, 5.579857, 35.03383], [2.96356, 5.58698, 43.241516], [5.786377, 2.729794, 26.811069], [5.772895, 2.717629, 35.03383], [5.762324, 2.735216, 43.23328], [2.883231, 0.273042, 22.796266], [2.886241, 0.26418, 30.929554], [2.889298, 0.264143, 39.131823], [2.899949, 0.285985, 47.309215], [0.080929, 3.12332, 30.933377], [0.071105, 3.126371, 39.131823], [0.025948, 3.124802, 47.424663]]}}, "run_times": ["r²SCAN relaxation of a strained layer in the DFT code, 4 runs (20 atoms): 47 to 240 s each on 16 vCPUs (AMD EPYC, Intel Xeon).", "r²SCAN bands and permittivity of a strained layer in the DFT code, 2 runs (20 atoms): 123 to 124 s each on 16 vCPUs (AMD EPYC).", "r²SCAN, HSE06, dielectric-dependent hybrid and spin–orbit levels of a strained layer in the DFT code, 2 runs (20 atoms): 210 to 259 s each on 16 vCPUs (AMD EPYC).", "r²SCAN relaxation of the superlattice (120 atoms): 311 s on 16 vCPUs (AMD EPYC)."]}